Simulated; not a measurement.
{"formula": "BaBeUS4", "space_group": "P2_1/m", "property": "electric field gradients and quadrupole couplings", "method": {"name": "r²SCAN", "program": "dft", "known_error": "In our tests on 74 crystals, none a known magnet or with a U, 83 quadrupole couplings lay typically 10% from the measured ones, but small ones can be far off, and in four salts with nearly degenerate d orbitals Fe's Mössbauer splittings were mostly 1.6 to 3 times too large."}, "notes": ["The gradients are for atoms at rest. Vzz is the tensor's principal value of largest size. A coupling is the size of eQVzz/h, for the isotope's tabulated quadrupole moment Q (Stone, IAEA, INDC(NDS)-0833, 2021). A site's number counts its element's sites in the structure's order.", "Spin–orbit coupling is left out, which can move the gradients at and beside U. In our tests it moved some heavy elements' by next to nothing, and Bi's in Bi₂Se₃ by over half.", "The gradients are those of the magnetic state, whose order, uneven filling of the orbitals or slight distortion can give a site a gradient or an asymmetry that the structure's symmetry forbids. Where it makes a site's atoms differ, the largest is given. An NQR line leaves out the hyperfine field of that order, which would split it.", "The remaining notes are on the crystal's structure and ground state.", "A partly filled 5f shell has several states in r²SCAN, and a calculation can end in one that is up to 0.1 eV per atom above the lowest, with another gap and another ranking of the magnetic orders.", "The ground state's moments on uranium are the spins alone, without the orbital moments that spin–orbit coupling brings. The real moments on uranium, and their order, may be quite different, or they may vanish.", "r²SCAN puts the filled 5f levels of uranium too high and the empty ones too low, so the real gap may be much wider than r²SCAN's.", "With spin–orbit coupling a gap in r²SCAN is usually too narrow, so it needn't be nearer the real one than the gap without.", "r²SCAN can choose the wrong magnetic order, or give one to a crystal that really has none."], "caution": "The crystal's structure or ground state is in some doubt; see the notes after the results.", "values": {"sites": {"Ba": {"Vzz_1e21_V_per_m2": -7.49, "asymmetry": 0.72, "isotope": "137Ba", "quadrupole_coupling_size_MHz": 42.7, "highest_NQR_line_MHz": 23.1}, "Be": {"Vzz_1e21_V_per_m2": 0.037, "asymmetry": 0.57, "isotope": "9Be", "quadrupole_coupling_size_MHz": 0.047, "highest_NQR_line_MHz": 0.025}, "U": {"Vzz_1e21_V_per_m2": null}, "S1": {"Vzz_1e21_V_per_m2": 2.91, "asymmetry": 0.38, "Vzz_axis": "towards a neighbouring Be", "isotope": "33S", "quadrupole_coupling_size_MHz": 4.89, "highest_NQR_line_MHz": 2.5}, "S2": {"Vzz_1e21_V_per_m2": -2.03, "asymmetry": 0.78, "Vzz_axis": "at 85° to its shortest bond (to Be)", "isotope": "33S", "quadrupole_coupling_size_MHz": 3.41, "highest_NQR_line_MHz": 1.87}, "S3": {"Vzz_1e21_V_per_m2": -0.75, "asymmetry": 0.12, "Vzz_axis": "at 46° to its shortest bond (to Be)", "isotope": "33S", "quadrupole_coupling_size_MHz": 1.25, "highest_NQR_line_MHz": 0.628}}}, "structure": {"cell": {"a": 6.223, "b": 6.452, "c": 8.459, "beta": 108.76}, "sites": [["Ba", "2e", 0.238, 0.25, 0.4345], ["Be", "2e", 0.7177, 0.25, 0.8209], ["U", "2e", 0.2659, 0.25, 0.9446], ["S", "2e", 0.9086, 0.25, 0.6549], ["S", "2e", 0.9238, 0.25, 0.071], ["S", "4f", 0.4938, 0.5016, 0.7812]], "relaxed_in": "r²SCAN", "starting_structure": "a calculated one from the Alexandria database"}, "ground_state": {"method": "r²SCAN", "program": "dft", "energy_above_hull_meV_per_atom": 33, "magnetic_order": "ferromagnetic", "kind_of_order_is_decided_in_this_method": false}, "notes_on_the_results": {"notes": ["In 10²¹ V/m², Vzz comes out as −22.0 (asymmetry 0.54) at U. That isn't given as a value, since the f shell may be partly filled, and this calculation can't be relied on for which of its orbitals are filled.", "By Löwdin's projections, S1's p orbital along the axis of Vzz holds 1.48 electrons, and the two across it 1.59 each on average; S2's p orbital along the axis of Vzz holds 1.53 electrons, and the two across it 1.52 each on average; S3's p orbital along the axis of Vzz holds 1.55 electrons, and the two across it 1.52 each on average. These counts move charge from anions to cations, so they compare only between sites with like neighbours, and to about 0.03 electron. In our tests an imbalance of under 0.2 electron followed the gradient poorly.", "The remaining notes are on the crystal's structure and ground state.", "The magnetic order is undecided, since the lowest states are too close to rank with confidence."]}, "run_times": {"this_property": ["r²SCAN single point with electric field gradients (14 atoms, 192 k-points, spin-polarised): 20 s on 16 vCPUs (AMD EPYC).", "r²SCAN single point (14 atoms, 192 k-points, spin-polarised): 41 s on 16 vCPUs (Intel Xeon).", "Together these used 16 vCPU-minutes."]}}